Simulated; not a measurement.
{"property": "hyperfine couplings of a paramagnetic defect, as ESR and ENDOR would see them", "host": "orthorhombic Si₂N₂O", "formula": "Si2N2O", "defect": "B on a site of Si next to O on a site of N", "symbol": "B_Si–O_N", "charge": -1, "spin_S": "1/2", "method": "Every coupling is calculated by DFT, and not measured, in the plane-wave PAW program VASP 6.6.1 (a patched build), with the tensors as in Szász, Hornos, Marsman and Gali (Phys. Rev. B 88, 075202). Each is under its method's name: the screened hybrid HSE06; DD-PBE0, an unscreened hybrid with a share of 1/ε∞ = 0.311 of exact exchange (with ε∞ from r²SCAN in our DFT code); the meta-GGA r²SCAN; or the GGA PBEsol. With less exact exchange a trapped carrier tends to spread further. The cell has 160 sites, on r²SCAN's lattice from our DFT code, with the Γ point alone, a cutoff of 400 eV and the PAW files B, N, O and Si_GW. The starting structure and the spin came from an earlier search over sites, shapes and spins, in r²SCAN and HSE06 in our DFT code. HSE06 relaxed it at that spin, aiming at forces under 0.05 eV/Å. Each method was then made self-consistent at that one structure and spin, from HSE06's orbitals. The contact term includes VASP's perturbative term for the core's polarisation at B, N and O, which VASP finds with a GGA's potential in every method. It leaves out the frozen core's polarisation at Si. The calculation is scalar-relativistic, with no spin–orbit coupling, and so has no g shift and no orbital term. It has no vibrations either. Nuclear spins, moments and abundances are from EasySpin's table, after Stone (IAEA INDC(NDS)-0658 and 0650).", "lab_check": "For nuclei other than transition-metal guests' own, the method passed its check against 73 measured couplings of 45 centres: HSE06's median error in a coupling's size was 7%, with 65 within 30%. DD-PBE0's was 7%, r²SCAN's 10% and PBEsol's 19%. HSE06's median error in 16 measured quadrupole couplings' sizes was 8%, and 58 of 71 centres had the point group of their source's model. Signs weren't checked, and many of the measured values were read from abstracts or from others' tables. Another 8 measured centres have no finished calculation.", "known_error": "In tests in HSE06 on a few centres, the largest coupling of the atom with the most spin changed by up to 7% in a cell twice as large (5 centres, in SiC, AlN, Si₃N₄ and HfO₂), by up to 3% with a higher cutoff and finer grids (9 centres), and by under 1% when relaxed further (10). In the first two of those tests, weaker couplings changed by up to 11% and 6%. All of those were at the Γ point. For five more centres in smaller cells of InGaZnO₄, In₂O₃ and ZnO, three of them at a mean-value point, the higher cutoff and finer grids changed none by over 4%. In narrower gaps the spin reaches further, and the errors are larger: for Se⁺ in Si, in PBEsol, 512 sites on a mesh changed the nearest Si's coupling by about 20%, and a weaker one by over a factor of two. Each PAW file was tested on a few small radicals or free ions, against all-electron X2C in PySCF in the same functional, with the coupling's operator by our own code. Each isotope below has VASP's error in a for the worst test with s-like spin, and for the worst with pure p or d spin, whose a comes from polarisation alone, where there was such a test. Those errors are percentages of the all-electron HSE06 value, and a positive one lies on the side away from zero. With p or d spin, much of r²SCAN's and PBEsol's difference from HSE06 in a is this error in the core's treatment, so b and the atoms' spins compare the functionals more fairly. The field gradients weren't tested in that way. Quadrupole couplings of B, Zn, Ga, Ge and In may be somewhat off. Searching 61 defects again, with three times the random moves, found a lower state at 7 of their 183 stable charges (4%).", "definitions": "Couplings are for H = S·A·I, with the state's whole spin S, and include the sign of the isotope's magnetic moment. The isotropic part a is the contact term. The axial part b is half of the dipolar principal value of largest size, so an axial tensor has a + 2b along its axis and a − b across it. At g = 2, 28.0 MHz splits a line by 1 mT. Vzz is the electric field gradient's principal value of largest size, and η is |Vxx − Vyy|/|Vzz|. In the methods other than HSE06, b and Vzz are from the principal values whose axes lie nearest to HSE06's. An atom's spin is the net spin, in electrons, of all the space that is nearer to it than to any other atom, so a vacancy's is shared among its neighbours. The parts by angular momentum are those within its PAW sphere, which misses much of a diffuse orbital and can take in some of a neighbour's. Places are in Å from the defect's middle. They and the axes are in the Cartesian frame of the primitive cell below. A small v is a vacancy.", "notes": ["In the search this charge was never the lowest, at any Fermi level in the gap, so it would be seen only out of equilibrium, as after light or irradiation."], "structure_in_HSE06": {"in_words": "One O lies on a 3-fold site of N, with 2 Si at 1.62 to 1.63 Å. One B lies 0.83 Å from a 4-fold site of Si, with 1 O at 1.44 Å, 2 N at 1.54 Å and 1 Si at 2.27 Å. Those two atoms are 2.80 Å apart.", "atoms_as_element_x_y_z_spin": ["O -0.73 1.03 0.60 0.00", "B 0.73 -1.03 -0.60 0.50", "O 1.80 -0.22 -0.06 0.05", "N 0.05 -0.57 -1.90 0.06", "N -0.06 -1.85 0.43 0.06", "Si -0.97 0.75 2.18 0.00", "Si -0.99 2.41 -0.23 0.00", "Si 0.44 -2.07 -2.60 0.11"]}, "spin_on_all_atoms_by_element": {"HSE06": {"B": 0.5, "N": 0.17, "O": 0.14, "Si": 0.19}, "DD-PBE0": {"B": 0.51, "N": 0.17, "O": 0.13, "Si": 0.19}, "r²SCAN": {"B": 0.49, "N": 0.17, "O": 0.14, "Si": 0.19}, "PBEsol": {"B": 0.46, "N": 0.19, "O": 0.15, "Si": 0.21}}, "isotopes": {"¹¹B": {"I": "3/2", "γ/2π_MHz/T": 13.663, "Q_barn": 0.04059, "natural_abundance_percent": 80.1, "tests_on_radicals": {"with s-like spin": {"all_electron_a_in_HSE06_MHz": 375, "VASP's_error_percent": {"HSE06": 1, "r²SCAN": 2, "PBEsol": 4}}, "with pure p spin": {"all_electron_a_in_HSE06_MHz": -22.0, "VASP's_error_percent": {"HSE06": 99, "r²SCAN": -81, "PBEsol": 5}}, "VASP's_error_in_b_in_HSE06_percent": 2}}, "¹⁷O": {"I": "5/2", "γ/2π_MHz/T": -5.774, "Q_barn": -0.0256, "natural_abundance_percent": 0.038, "tests_on_radicals": {"with s-like spin": {"all_electron_a_in_HSE06_MHz": -275, "VASP's_error_percent": {"HSE06": 3, "r²SCAN": 15, "PBEsol": 6}}, "with pure p spin": {"all_electron_a_in_HSE06_MHz": -58.8, "VASP's_error_percent": {"HSE06": 5, "r²SCAN": 69, "PBEsol": 19}}, "VASP's_error_in_b_in_HSE06_percent": 2}}, "²⁹Si": {"I": "1/2", "γ/2π_MHz/T": -8.465, "natural_abundance_percent": 4.6832, "tests_on_radicals": {"with s-like spin": {"all_electron_a_in_HSE06_MHz": -416, "VASP's_error_percent": {"HSE06": 1, "r²SCAN": -5, "PBEsol": 2}}, "with pure p spin": {"all_electron_a_in_HSE06_MHz": -145, "VASP's_error_percent": {"HSE06": 3, "r²SCAN": -15, "PBEsol": 8}}, "VASP's_error_in_b_in_HSE06_percent": -1}}, "¹⁴N": {"I": "1", "γ/2π_MHz/T": 3.078, "Q_barn": 0.02044, "natural_abundance_percent": 99.632, "tests_on_radicals": {"with s-like spin": {"all_electron_a_in_HSE06_MHz": 127, "VASP's_error_percent": {"HSE06": 2, "r²SCAN": 13, "PBEsol": 5}}, "with pure p spin": {"all_electron_a_in_HSE06_MHz": 26.2, "VASP's_error_percent": {"HSE06": 6, "r²SCAN": 67, "PBEsol": 22}}, "VASP's_error_in_b_in_HSE06_percent": 3}}}, "about_the_shells": "No symmetry was imposed on the runs. The approximate point group has those of the crystal's operations that keep the nearby atoms within 0.07 Å (0.2 Å in a flexible network, if its bonds match), and the main spins and their couplings within 15%, in HSE06 or on a mesh if one was run. Spins and tensors are averaged over it, since the supercell and its k-point often have less symmetry than the defect. Where they split like nuclei by more than that, the group found is too low. A shell is the nuclei of one element that lie about as far from the defect's middle and whose principal values match within about 5% of the largest, by symmetry or by chance. Its values are their mean, and its place, neighbours and axis are those of one of them. Only the defect's own atoms, those with the most spin and the most strongly coupled are given, and none that lies nearly as close to the defect's image in the next cell. The values are for one frozen structure, whose spin can be gathered on fewer atoms than ESR finds. A real centre that hops or tunnels between like distortions shows their average, and one on another of the host's sites may differ.", "approximate_point_group": "C1", "shells": [{"nucleus": "¹¹B", "count": 1, "role": "the defect's own and the one with the most spin in HSE06", "place_Å": "0.73 -1.03 -0.60", "neighbours": "1 O at 1.44 Å, 2 N at 1.54 Å and 1 Si at 2.27 Å", "spin_on_each_atom": {"HSE06": 0.498, "DD-PBE0": 0.505, "r²SCAN": 0.495, "PBEsol": 0.457}, "spin_in_its_sphere_in_HSE06": {"s": 0.035, "p": 0.236}, "isotropic_a_MHz": {"HSE06": 127, "DD-PBE0": 130, "r²SCAN": 157, "PBEsol": 108}, "core's_part_of_a_in_HSE06_MHz": -44.2, "axial_b_MHz": {"HSE06": 33.5, "DD-PBE0": 33.7, "r²SCAN": 33.9, "PBEsol": 30.7}, "principal_values_in_HSE06_MHz": [194, 94.6, 93.0], "axis_of_b_in_HSE06": "-0.46 0.76 0.45", "quadrupole_coupling_eQVzz/h_MHz": {"HSE06": -0.27, "DD-PBE0": -0.27, "r²SCAN": -0.27, "PBEsol": -0.3}, "η_in_HSE06": 0.66}, {"nucleus": "¹⁷O", "count": 1, "role": "the defect's own", "place_Å": "-0.73 1.03 0.60", "from_the_nearest_atom_with_the_most_spin_Å": 2.8, "neighbours": "2 Si at 1.62 to 1.63 Å", "spin_on_each_atom": {"HSE06": 0.002, "DD-PBE0": 0.002, "r²SCAN": 0.002, "PBEsol": 0.002}, "isotropic_a_MHz": {"HSE06": 0.29, "DD-PBE0": 0.34, "r²SCAN": -0.05, "PBEsol": 0.03}, "core's_part_of_a_in_HSE06_MHz": 0.0, "axial_b_MHz": {"HSE06": -0.22, "DD-PBE0": -0.23, "r²SCAN": -0.23, "PBEsol": -0.2}, "principal_values_in_HSE06_MHz": [0.55, 0.47, -0.15], "axis_of_b_in_HSE06": "-0.52 0.67 0.52", "quadrupole_coupling_eQVzz/h_MHz": {"HSE06": -5.19, "DD-PBE0": -5.23, "r²SCAN": -5.01, "PBEsol": -4.92}, "η_in_HSE06": 0.37}, {"nucleus": "²⁹Si", "count": 1, "place_Å": "-0.89 0.66 -2.59", "from_the_nearest_atom_with_the_most_spin_Å": 3.07, "neighbours": "1 O at 1.65 Å and 3 N at 1.69 to 1.75 Å", "spin_on_each_atom": {"HSE06": 0.038, "DD-PBE0": 0.037, "r²SCAN": 0.04, "PBEsol": 0.04}, "spin_in_its_sphere_in_HSE06": {"s": 0.019, "p": 0.018, "d": 0.001}, "isotropic_a_MHz": {"HSE06": -179, "DD-PBE0": -174, "r²SCAN": -188, "PBEsol": -195}, "axial_b_MHz": {"HSE06": -6.49, "DD-PBE0": -6.56, "r²SCAN": -6.5, "PBEsol": -5.96}, "principal_values_in_HSE06_MHz": [-192, -172, -172], "axis_of_b_in_HSE06": "-0.45 0.72 -0.53"}, {"nucleus": "¹⁷O", "count": 1, "place_Å": "1.99 -2.57 -2.73", "from_the_nearest_atom_with_the_most_spin_Å": 2.92, "neighbours": "2 Si at 1.60 to 1.64 Å", "spin_on_each_atom": {"HSE06": 0.073, "DD-PBE0": 0.073, "r²SCAN": 0.074, "PBEsol": 0.075}, "spin_in_its_sphere_in_HSE06": {"s": 0.006, "p": 0.036}, "isotropic_a_MHz": {"HSE06": -51.6, "DD-PBE0": -51.8, "r²SCAN": -56.1, "PBEsol": -52.4}, "core's_part_of_a_in_HSE06_MHz": 5.8, "axial_b_MHz": {"HSE06": -8.22, "DD-PBE0": -8.3, "r²SCAN": -8.68, "PBEsol": -8.02}, "principal_values_in_HSE06_MHz": [-68.0, -43.4, -43.3], "axis_of_b_in_HSE06": "-0.29 0.32 0.90", "quadrupole_coupling_eQVzz/h_MHz": {"HSE06": -5.15, "DD-PBE0": -5.19, "r²SCAN": -4.89, "PBEsol": -4.83}, "η_in_HSE06": 0.57}, {"nucleus": "¹⁴N", "count": 1, "place_Å": "0.05 -0.57 -1.90", "from_the_nearest_atom_with_the_most_spin_Å": 1.54, "neighbours": "1 B at 1.54 Å and 2 Si at 1.69 to 1.71 Å", "spin_on_each_atom": {"HSE06": 0.062, "DD-PBE0": 0.062, "r²SCAN": 0.061, "PBEsol": 0.062}, "spin_in_its_sphere_in_HSE06": {"s": 0.015, "p": 0.02}, "isotropic_a_MHz": {"HSE06": 51.3, "DD-PBE0": 51.0, "r²SCAN": 55.6, "PBEsol": 51.6}, "core's_part_of_a_in_HSE06_MHz": -0.51, "axial_b_MHz": {"HSE06": 2.3, "DD-PBE0": 2.32, "r²SCAN": 2.39, "PBEsol": 2.21}, "principal_values_in_HSE06_MHz": [55.9, 49.3, 48.8], "axis_of_b_in_HSE06": "-0.61 0.79 -0.06", "quadrupole_coupling_eQVzz/h_MHz": {"HSE06": -2.18, "DD-PBE0": -2.19, "r²SCAN": -2.09, "PBEsol": -2.07}, "η_in_HSE06": 0.87}, {"nucleus": "²⁹Si", "count": 1, "place_Å": "0.44 -2.07 -2.60", "from_the_nearest_atom_with_the_most_spin_Å": 2.27, "neighbours": "1 O at 1.64 Å, 3 N at 1.71 to 1.78 Å and 1 B at 2.27 Å", "spin_on_each_atom": {"HSE06": 0.113, "DD-PBE0": 0.113, "r²SCAN": 0.11, "PBEsol": 0.11}, "spin_in_its_sphere_in_HSE06": {"s": 0.001, "p": 0.027, "d": 0.027}, "isotropic_a_MHz": {"HSE06": -4.59, "DD-PBE0": -2.17, "r²SCAN": -9.95, "PBEsol": -17.2}, "axial_b_MHz": {"HSE06": -11.8, "DD-PBE0": -11.7, "r²SCAN": -11.8, "PBEsol": -11.8}, "principal_values_in_HSE06_MHz": [-28.2, 7.65, 6.79], "axis_of_b_in_HSE06": "0.41 -0.19 0.89"}, {"nucleus": "²⁹Si", "count": 1, "place_Å": "3.38 -0.42 -0.28", "from_the_nearest_atom_with_the_most_spin_Å": 2.74, "neighbours": "1 O at 1.61 Å and 3 N at 1.73 to 1.74 Å", "spin_on_each_atom": {"HSE06": 0.004, "DD-PBE0": 0.003, "r²SCAN": 0.003, "PBEsol": 0.004}, "spin_in_its_sphere_in_HSE06": {"s": 0.002, "p": 0.001}, "isotropic_a_MHz": {"HSE06": -20.8, "DD-PBE0": -20.4, "r²SCAN": -19.9, "PBEsol": -22.6}, "axial_b_MHz": {"HSE06": -0.9, "DD-PBE0": -0.9, "r²SCAN": -0.84, "PBEsol": -0.91}, "principal_values_in_HSE06_MHz": [-22.6, -20.0, -19.9], "axis_of_b_in_HSE06": "0.99 0.12 0.01"}, {"nucleus": "¹⁴N", "count": 1, "place_Å": "-0.06 -1.85 0.43", "from_the_nearest_atom_with_the_most_spin_Å": 1.54, "neighbours": "1 B at 1.54 Å and 2 Si at 1.70 to 1.71 Å", "spin_on_each_atom": {"HSE06": 0.06, "DD-PBE0": 0.06, "r²SCAN": 0.059, "PBEsol": 0.062}, "spin_in_its_sphere_in_HSE06": {"s": 0.004, "p": 0.023}, "isotropic_a_MHz": {"HSE06": 13.2, "DD-PBE0": 13.2, "r²SCAN": 16.4, "PBEsol": 13.0}, "core's_part_of_a_in_HSE06_MHz": -1.81, "axial_b_MHz": {"HSE06": 2.52, "DD-PBE0": 2.55, "r²SCAN": 2.58, "PBEsol": 2.37}, "principal_values_in_HSE06_MHz": [18.2, 10.8, 10.6], "axis_of_b_in_HSE06": "0.74 -0.41 -0.54", "quadrupole_coupling_eQVzz/h_MHz": {"HSE06": -2.09, "DD-PBE0": -2.12, "r²SCAN": -1.99, "PBEsol": -1.9}, "η_in_HSE06": 0.31}], "agreement_between_methods": {"about": "Each is against HSE06. The overlap is 1 − Σ|s − s′|/Σ(|s| + |s′|) over all atoms, and is 1 where their spins are the same. The counts and the mean are over the shells above that have a principal value of 5 MHz or more in HSE06, and the mean is of the changes' sizes, in the principal value whose axis lies nearest to that of HSE06's largest.", "DD-PBE0": {"overlap_of_the_atoms'_spins": 0.99, "shells_with_the_same_sign_of_a": "7 of 7", "same_strongest_shell": true, "mean_change_in_the_largest_principal_value_percent": 2}, "r²SCAN": {"overlap_of_the_atoms'_spins": 0.99, "shells_with_the_same_sign_of_a": "7 of 7", "same_strongest_shell": true, "mean_change_in_the_largest_principal_value_percent": 11}, "PBEsol": {"overlap_of_the_atoms'_spins": 0.95, "shells_with_the_same_sign_of_a": "7 of 7", "same_strongest_shell": false, "mean_change_in_the_largest_principal_value_percent": 11}}, "host_crystal": {"space_group": "Cmc2_1", "primitive_cell_Å": ["0.0000 0.0000 4.8559", "4.4423 2.7505 0.0000", "-4.4423 2.7505 0.0000"], "supercell_matrix": [[-2, 2, 1], [-2, -2, -1], [0, -2, 1]], "nearest_image_Å": 13.5}, "run_times": ["a rough start in PBEsol or PBEsol+U, an HSE06 relaxation, and the couplings in HSE06 and then in the three other methods, in VASP (160 atoms): 5,253 s on 16 vCPUs (AMD EPYC)."]}